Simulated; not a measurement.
{"formula": "CsAgThS3", "space_group": "Cmcm", "property": "orbital make-up of the electronic states", "method": {"name": "r²SCAN+rVV10, with Löwdin's projections of the states", "program": "our DFT code", "known_error": "In our tests on 61 crystals, our DFT code and VASP agreed within 0.05 eV on a centre and 1 point on a share nine times in ten, but another choice of orbitals often changes a share by 10 to 60% of itself, and typically moves a centre by 0.1 eV, or by 0.3 for an early metal's d and 0.7 for a metal's p."}, "notes": ["Our DFT code projects the states on free atoms' orbitals, made orthogonal by Löwdin's method, and our own script averages over energy, so counts and shares are approximate.", "A shell's centre is the mean energy of the middle 80% of its filled states, over all its element's atoms, and its marks are the means around their 10% and 90% points. Its count includes its share of the bonds, so a formally empty shell has one too.", "Energies are from the valence-band top, and states are counted down to −12 eV, or −17 for Cs 5p, Th 6d and S 3p. A shell may have gaps between its marks, so its centre is a mean and needn't be a level. Weight in a distant band can pull a mark far out, and the centre too.", "The shares of the highest filled and the lowest empty state are means over any states that are degenerate with them. Those within 0.3 eV can differ, since a flatter band nearby can outweigh that state.", "In reality the 5f states of Th are much changed by spin–orbit coupling and by correlation, which are left out, so their figures are only a rough guide.", "The rest of the states lies in shells that aren't named, such as most elements' outer s, or in no orbital, as between the atoms. Most metals' empty p shells aren't projected on, so their neighbours' counts and shares take in part of that weight.", "The empty d shell of Cs isn't projected on, so the other atoms' shares take in part of that weight.", "The d shell of Th is wide enough to take in part of the neighbours' states, so its weight in the filled states can be too high.", "The f shell of Th is empty in the free atom, so its count is mixed in from other states, and its weight in the filled states depends much on the projection.", "r²SCAN puts the empty f levels of Th too low, so their share of the lowest empty states can be too high.", "These states are calculated without spin–orbit coupling, which would split Cs 5p, Th 5f and Th 6d.", "The remaining notes are on the crystal's structure and ground state.", "r²SCAN+rVV10 puts Cu's and Ag's filled d levels too high, so such a compound's gap is typically 0.6 to 1.1 eV too narrow, and can close."], "values": {"filled_shells": {"Cs 5p": {"electrons_per_atom": 6.0, "centre_eV": -7.57, "lower_mark_eV": -7.9, "upper_mark_eV": -7.2}, "Ag 4d": {"electrons_per_atom": 9.8, "centre_eV": -3.34, "lower_mark_eV": -4.1, "upper_mark_eV": -1.0}, "Th 6d": {"electrons_per_atom": 2.3, "centre_eV": null, "lower_mark_eV": null, "upper_mark_eV": -1.1}, "Th 5f": {"electrons_per_atom": 0.7, "centre_eV": -1.12, "lower_mark_eV": -4.9, "upper_mark_eV": -0.3}, "S 3p": {"electrons_per_atom": 4.8, "centre_eV": -1.81, "lower_mark_eV": -3.9, "upper_mark_eV": -0.4}}, "shares_within_0.3_eV_of_the_valence_band_top_percent": {"S 3p": 69, "Ag 4d": 21, "Th 5f": 6, "Th 6d": 2, "the rest": 3}, "shares_within_0.3_eV_of_the_conduction_band_bottom_percent": {"Th 6d": 59, "Th 5f": 13, "S 3p": 9, "Ag 4d": 1, "the rest": 19}, "shares_of_the_highest_filled_state_percent": {"S 3p": 73, "Ag 4d": 19, "Th 5f": 3, "Th 6d": 2, "the rest": 4}, "shares_of_the_lowest_empty_state_percent": {"Th 6d": 63, "S 3p": 9, "Ag 4d": 1, "the rest": 26}}, "structure": {"cell": {"a": 4.207, "b": 15.063, "c": 10.738}, "sites": [["Cs", "4c", 0, 0.259, 0.25], ["Ag", "4c", 0, 0.5426, 0.25], ["Th", "4a", 0, 0, 0], ["S", "4c", 0, 0.9435, 0.25], ["S", "8f", 0, 0.3801, 0.5433]], "relaxed_in": "r²SCAN+rVV10", "starting_structure": "a calculated one from the Open Quantum Materials Database"}, "ground_state": {"method": "r²SCAN+rVV10", "program": "our DFT code", "energy_above_hull_meV_per_atom": 0, "magnetic_order": "none"}, "notes_on_the_results": {"notes": ["Part of Th 6d lies far down, among the s bands, which pull its lower mark down to −11.7 eV, and can pull its centre too, which comes out at −3.49 eV, so neither is given as a value.", "The highest energy at which Cs 5p holds most of the states is −7.28 eV, and the next band begins 2.90 eV above that."]}, "run_times": {"this_property": ["Our DFT code, r²SCAN+rVV10 single point with density of states (12 atoms, 108 k-points, 1,176-point k-mesh for the density of states): 73 s on 16 vCPUs (Intel Xeon)."]}}